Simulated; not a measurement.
{"formula": "FeP", "space_group": "Pnma", "property": "Bader charges", "method": {"name": "r²SCAN, with Bader's analysis of the density", "program": "our DFT code", "known_error": "In our tests on over 100 crystals, our DFT code's and VASP's mean charges of an element differed by 0.01 e in the median, and by about 0.3 e at most, in perchlorates, where our DFT code's match a calculation with all the electrons."}, "notes": ["A Bader charge is not an oxidation state: in a salt it's usually smaller, and in an alloy it also counts how the atoms share the space.", "Our own script averages the atoms' charges, and gives any maximum of the density on a bond between two like atoms of a non-metal or metalloid to those atoms.", "Electrons between the atoms, as in an electride, count as an atom's unless the density has a maximum there.", "The remaining notes are on the crystal's structure and ground state.", "r²SCAN can give a metal moments that are too large, or that the real one lacks, and can choose the wrong order."], "structure": {"cell": {"a": 5.164, "b": 3.058, "c": 5.743}, "sites": [["Fe", "4c", 0.0002, 0.25, 0.2022], ["P", "4c", 0.1924, 0.25, 0.5682]], "relaxed_in": "r²SCAN", "starting_structure": "a calculated one from the Materials Project"}, "values": {"mean_charges_e": {"Fe": 0.42, "P": -0.42}, "mean_basin_volumes_Å3": {"Fe": 9.3, "P": 13.4}}, "ground_state": {"method": "r²SCAN", "program": "our DFT code", "energy_above_hull_meV_per_atom": 0, "magnetic_order": "antiferromagnetic"}, "run_times": {"this_property": ["Our DFT code, r²SCAN single point with Bader charges (8 atoms, 924 k-points, spin-polarised): 31 s on 16 vCPUs (AMD EPYC)."]}}